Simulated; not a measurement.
{"formula": "Ga5As3Se3", "space_group": "Pmm2", "property": "band gap", "method": {"name": "HSE06, without phonons or spin–orbit coupling, but for the values that name the coupling", "program": "dft", "known_error": "In our tests on 150 semiconductors to which it gave 1 to 4 eV, HSE06 missed the measured gap by 0.3 eV on average, and was up to about 1 eV too narrow in ionic ones."}, "notes": ["Coordinates of k are in the reciprocal axes of the conventional cell."], "structure": {"cell": {"a": 3.932, "b": 11.768, "c": 5.62}, "sites": [["Ga", "1a", 0, 0, 0], ["Ga", "2g", 0, 0.3419, 0.0079], ["Ga", "2h", 0.5, 0.1695, 0.5033], ["As", "1c", 0.5, 0, 0.2541], ["As", "2g", 0, 0.1718, 0.7573], ["Se", "1b", 0, 0.5, 0.7553], ["Se", "2h", 0.5, 0.3454, 0.2768]], "relaxed_in": "r²SCAN+rVV10", "starting_structure": "a calculated one, made by putting other elements into a structure from the Materials Project or the Crystallography Open Database and relaxing it with the learned potential PET-OMat"}, "values": {"band_gap_eV": 1.47, "gap_type": "direct", "valence_top_at": "Γ", "conduction_bottom_at": "Γ", "least_direct_gap_eV": 1.47, "band_gap_with_spin_orbit_eV": 1.46}, "measured": ["Measured on Ga2.5As1.5Se1.5 (alloy, sphalerite, F-43m): band gap 1.6 eV (conductivity and Hall vs temperature)."], "ground_state": {"method": "r²SCAN+rVV10", "program": "dft", "energy_above_hull_meV_per_atom": 7, "band_gap_eV": 0.95, "magnetic_order": "none"}, "notes_on_the_results": {"notes": ["The valence bands are as high at the zone-boundary point k = (0, 0.5, 0), to within 0.01 eV.", "The gap with spin–orbit coupling is HSE06's, less the 0.01 eV that the coupling takes from the gap in r²SCAN on this structure."]}, "run_times": {"this_property": ["HSE06 single point with band energies (11 atoms, 64 k-points, bands at 1 k-point): 50 s on 16 vCPUs (AMD EPYC).", "r²SCAN single point, 2 runs (11 atoms): 19 s (32 k-points) and 36 s (140 k-points) on 4 vCPUs (AMD EPYC).", "r²SCAN single point with band energies (11 atoms, 100 k-points, bands at 118 k-points): 21 s on 16 vCPUs (AMD EPYC).", "r²SCAN single point with band energies (11 atoms, 100 k-points, bands at 26 k-points): 25 s on 4 vCPUs (AMD EPYC).", "r²SCAN+SOC single point with band energies (11 atoms, 64 k-points, with a search for the band edges over many further k-points): 77 s on 16 vCPUs (AMD EPYC).", "Together these used 45 vCPU-minutes.", "Of these, the runs added for a study of the band edges with spin–orbit coupling (methods run: r²SCAN, r²SCAN+SOC) used 31 vCPU-minutes.", "A calculation may also rest on runs that weren't added for it."]}}